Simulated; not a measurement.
{"formula": "AgAuCr2Se4", "space_group": "P-6m2", "property": "band gap", "method": {"name": "HSE06, without phonons or spin–orbit coupling, but for the values that name the coupling", "program": "dft", "known_error": "In our tests on 44 magnetic insulators of 3d metals, HSE06 missed the measured gap, mostly an edge of absorption, by 0.7 eV on average, and was usually too wide."}, "notes": ["HSE06's band edges were sought on its k-mesh, at points where the ground state's bands lie at or near their edges, and where its own levels pointed to a narrower gap. So a place that symmetry doesn't fix is usually taken from those bands, and is only rough.", "HSE06 can open a false gap in a magnetic chalcogenide, pnictide or intermetallic compound of V, Cr, Fe, Co or Ni that is really a metal, or make a real gap far too wide: in one of our tests three times the measured one.", "That is with the moments along c, and is only an estimate, since a magnet's band edges may be other states in the two methods.", "Coordinates of k are in the reciprocal axes of the conventional cell.", "The remaining notes are on the crystal's structure and ground state.", "r²SCAN can choose the wrong magnetic order, or give one to a crystal that really has none."], "values": {"band_gap_eV": 1.24, "gap_type": "indirect", "valence_top_at": "Γ", "conduction_bottom_at": "near k = (0.32, 0, 0)", "least_direct_gap_eV": 1.93, "least_direct_gap_at": "Γ", "band_gap_with_spin_orbit_eV": 1.05}, "structure": {"cell": {"a": 3.72, "c": 15.119}, "sites": [["Ag", "1a", 0, 0, 0], ["Au", "1d", "1/3", "2/3", 0.5], ["Cr", "2i", "2/3", "1/3", 0.2526], ["Se", "2g", 0, 0, 0.1638], ["Se", "2h", "1/3", "2/3", 0.3403]], "relaxed_in": "r²SCAN", "starting_structure": "a calculated one from the Open Quantum Materials Database"}, "ground_state": {"method": "r²SCAN", "program": "dft", "energy_above_hull_meV_per_atom": 10, "band_gap_eV": 0.76, "band_gap_with_spin_orbit_eV": 0.57, "magnetic_order": "antiferromagnetic"}, "notes_on_the_results": {"notes": ["The gap with spin–orbit coupling is HSE06's, less the 0.19 eV that the coupling takes from the gap in r²SCAN on this structure."]}, "run_times": {"this_property": ["HSE06 single point with band energies (8 atoms, 72 k-points, bands at 2 k-points, spin-polarised): 66 s on 16 vCPUs (AMD EPYC).", "PBEsol+U single point, 6 runs (8 atoms, 16 k-points, spin-polarised): 6 to 13 s each on 4 vCPUs (AMD EPYC), summing to 62 s.", "PBEsol+U search for the lowest filling of the orbitals (8 atoms, 16 k-points, spin-polarised, light settings): 8 s on 4 vCPUs (AMD EPYC).", "HSE06 single point with band energies (8 atoms, 72 k-points, bands at 3 k-points, spin-polarised): 2.2 min on 16 vCPUs (AMD EPYC).", "Together these used 57 vCPU-minutes."]}}